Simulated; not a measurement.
{"formula": "SrMg2Cu", "space_group": "Cmcm", "property": "electric field gradients and quadrupole couplings", "method": {"name": "r²SCAN", "program": "dft", "known_error": "In our tests on 74 crystals, 83 quadrupole couplings of various elements lay typically 10% from the measured ones, and within 25% four times in five, though small ones can be far off."}, "notes": ["The gradients are for atoms at rest. Vzz is the tensor's principal value of largest size. A coupling is the size of eQVzz/h, for the isotope's tabulated quadrupole moment Q (Stone, IAEA, INDC(NDS)-0833, 2021)."], "caution": "Some of these results are doubtful; see the notes after them.", "structure": {"cell": {"a": 4.388, "b": 11.138, "c": 8.258}, "sites": [["Sr", "4c", 0, 0.0506, 0.25], ["Mg", "8f", 0, 0.3345, 0.0598], ["Cu", "4c", 0, 0.7698, 0.25]], "relaxed_in": "r²SCAN", "starting_structure": "a calculated one from the Alexandria database"}, "values": {"sites": {"Sr": {"Vzz_1e21_V_per_m2": 3.01, "asymmetry": 0.4, "isotope": "87Sr", "quadrupole_coupling_size_MHz": 22.2, "highest_NQR_line_MHz": 3.65}, "Mg": {"Vzz_1e21_V_per_m2": 0.89, "asymmetry": 0.85, "isotope": "25Mg", "quadrupole_coupling_size_MHz": 4.28, "highest_NQR_line_MHz": 1.16}, "Cu": {"Vzz_1e21_V_per_m2": 3.43, "asymmetry": 0.56, "Vzz_axis": "along b (towards a neighbouring Sr)", "isotope": "63Cu", "quadrupole_coupling_size_MHz": 18.2, "highest_NQR_line_MHz": 9.59}}}, "ground_state": {"method": "r²SCAN", "program": "dft", "energy_above_hull_meV_per_atom": 25, "magnetic_order": "none"}, "notes_on_the_results": {"notes": ["By Löwdin's projections, Cu's d orbitals hold 9.84 electrons, and dxy + dx²−y² − (dxz + dyz)/2 − dz² is 0.00, with z along the axis of Vzz. These counts move charge from anions to cations, so they compare only between sites with like neighbours, and to about 0.03 electron. A positive imbalance makes Vzz more positive, but uneven p orbitals, which aren't counted, often outweigh it.", "At Sr and Mg, a coarser mesh of k-points may change the gradient by up to a quarter, or by 0.04 × 10²¹ V/m² where it is small.", "Where the asymmetry is near 1, Vzz's sign and axis say little."]}, "run_times": {"this_property": ["r²SCAN single point with electric field gradients, 2 runs (8 atoms): 12 s (960 k-points) and 19 s (1,920 k-points) on 16 vCPUs (AMD EPYC).", "r²SCAN single point (8 atoms, 480 k-points): 26 s on 4 vCPUs (AMD EPYC).", "Together these used 10 vCPU-minutes."]}}